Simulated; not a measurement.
{"formula": "Ti5Nb5Ge6", "space_group": "Amm2", "property": "optical response and colour of a metal", "method": {"name": "r²SCAN", "program": "dft", "known_error": "In our tests on 21 metals, its reflectance near 633 nm missed the measured one by 4 percentage points in the median, but by 19 to 28 in copper, TiN and AuAl₂, and in an earlier test by 38 in VN."}, "notes": ["The spectrum is that of independent particles, without local fields or spin–orbit coupling. The free electrons' damping isn't calculated, but taken as 0.1 eV. The transitions between bands are smeared by 0.1 eV, and their lifetimes, which would smooth peaks and dips, are left out.", "A reflectance is a flat surface's at normal incidence, and the colour is that of its mirror reflection in daylight. They and ε are means over polarisations. The film is free-standing and has that mean ε, and the sunlight is AM1.5G. The sphere is far smaller than the wavelength, and a value for a range is a mean over photon energy.", "The lowest plasmon is taken as the first energy at which ε₁ rises through zero with an ε₂ under 2, or under 5 if that zero is sharp. The strongest peak of energy loss can lie far higher. Over 8 eV ε₁ often grazes zero, so the plasmon can be many eV wide, and another zero could have counted. Its energy hasn't been tested against measurement."], "caution": "The crystal's structure or ground state is in some doubt; see the notes after the results.", "structure": {"cell": {"a": 5.177, "b": 13.416, "c": 7.492}, "sites": [["Ti", "2a", 0, 0, 0], ["Ti", "8f", 0.2482, 0.1661, 0.2741], ["Nb", "2b", 0.5, 0, 0.5701], ["Nb", "4d", 0, 0.1277, 0.6409], ["Nb", "4e", 0.5, 0.1217, 0.8933], ["Ge", "2a", 0, 0, 0.371], ["Ge", "2b", 0.5, 0, 0.1743], ["Ge", "4d", 0, 0.1944, 0.9692], ["Ge", "4e", 0.5, 0.201, 0.5727]], "relaxed_in": "r²SCAN", "starting_structure": "a calculated one from the Alexandria database"}, "values": {"unscreened_plasma_energy_of_free_electrons_eV": 2.39, "least_unscreened_plasma_energy_over_polarisations_eV": 1.69, "polarisation_of_plasmon_and_onset": "along a", "lowest_plasmon_eV": 19.52, "interband_onset_eV": null, "reflectance_percent": {"450 nm": 49, "550 nm": 52, "633 nm": 53, "650 nm": 54}, "permittivity_at_633_nm": {"ε1": 5.0, "ε2": 24}, "interband_ε2": {"0.5 eV": 75, "0.75 eV": 40, "1 eV": 31, "1.25 eV": 27, "1.5 eV": 24, "2 eV": 23, "3 eV": 16, "5 eV": 11}, "colour_CIELAB": {"L*": 77, "a*": 1, "b*": 3, "C*": 3}, "sunlight_absorbed_by_an_opaque_piece_percent": 45, "daylight_through_a_10_nm_film_percent": 21, "width_of_hyperbolic_range_eV": 0.0, "absorption_of_a_small_sphere_in_water_um2_per_um3": {"400 to 700 nm": 12, "700 to 1350 nm": 4.7}, "mean_interband_ε2_from_800_to_2500_nm": 36}, "ground_state": {"method": "r²SCAN", "program": "dft", "energy_above_hull_meV_per_atom": 46, "magnetic_order": "none"}, "notes_on_the_results": {"notes": ["The free electrons' plasma energy is 2.39 eV (3.4 along a, 1.7 along b and 1.7 along c). The plasmon is given for light polarised along a, where the crystal conducts best. That polarisation's ε₁ first rises through zero at 1.15 eV, but with an ε₂ of 28 that is too damped to count as a plasmon. The lowest zero that is sharp, or has little loss, is the plasmon at 19.52 eV.", "For light polarised along a, the ε₂ of the transitions between bands is already over 1 at 0.3 eV, the lowest energy that is looked at, so no onset is given. A clear window, in which it stays under 1 just above the plasmon, is looked for only where the plasmon lies under 5 eV.", "At 633 nm, depending on the polarisation, it reflects 55% along a, 51% along b and 55% along c, a contrast of 4 points.", "The absorption of a small sphere of it in water has no strong, clear peak between 0.5 and 5 eV, but rises to 45 μm² per μm³ by 5 eV. The sphere's plasmon needs ε₁ near −3.5 and a small ε₂.", "From 3.31 eV to 5.78 eV, ε₁ is negative for one polarisation and positive for another, and that is the widest of several such stretches. But to count as hyperbolic it has to be larger in size than ε₂ in both, and no such range is 0.05 eV wide. Within that stretch it comes nearest at 4.92 eV, where ε is −1.7 + 9.8i along a, 1.9 + 11i along b and 0.99 + 12i along c.", "The remaining notes are on the crystal's structure and ground state.", "Learned potentials relaxed some other structures of this formula and put them higher, and DFT didn't calculate them, so one may still be lower."]}, "run_times": {"this_property": ["r²SCAN single point with independent-particle optics (16 atoms, 252 k-points, 126-point k-mesh for the optics, 234 bands, k·p interpolation between the k-points): 51 s on 16 vCPUs (AMD EPYC)."]}}